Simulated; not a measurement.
{"formula": "HfO2", "space_group": "P2_1/c", "property": "point defect", "of": {"defect": "interstitial Ti"}, "method": {"name": "HSE06 supercell at one k-point, with the atoms relaxed from where r²SCAN left them after a search in PBEsol, and corrected for its size, with r²SCAN's changes of energy in a larger supercell of 144 atoms", "program": "VASP 6.6.1, with our DFT code for the band gap and the permittivities, and pydefect 0.10.1 for the correction", "known_error": "Twelve levels of V to Ni in five semiconductors, none an oxide or halide, lay 0.2 eV too near the valence band on average and up to 0.75; those tests had no larger supercell and no relaxation in the hybrid. This method failed a later check on impurities of many sorts, though it would have passed without the cases in Ge. It missed 11 of 52 measured levels, and we allowed at most a fifth. With each missed one put at a band edge, it was off by 17% of the gap on average, and a guess of mid-gap by 24%. That leaves out 54 more, which it hadn't settled or hadn't been run for. Of the 33 in hosts other than Ge it missed 2, and was off by 9%, against that guess's 24%."}, "notes": ["Charges from +4 to −2 were calculated, in a supercell of 72 atoms whose images lie 9.5 Å apart. There, at one mean-value k-point, away from Γ, VASP relaxed 38 defect structures with PBEsol, and then, with r²SCAN, the best at each charge that the defect held. A relaxation stops, often at its first step in the second functional, once it is predicted to gain under 4 meV more in the first or 8 meV in the second, and that gain is counted. One that runs out of steps may have up to 50 meV left. The size correction (after Kumagai and Oba) uses a static permittivity of 15 to 20 by axis.", "Each charge's spin was chosen at a k-point that splits degenerate levels, and in PBEsol unless another came close there, so a higher one may be the true one. Only its likeliest places were calculated, so a lower one may have been missed. Only the nearest neighbours are listed, so longer bonds may be left out.", "The remaining notes are on the crystal's structure and ground state.", "The gap in r²SCAN is typically 20 to 30% too narrow, by our tests."], "caution": "Some of these results are doubtful; see the notes after them.", "values": {"host_band_gap_eV": 5.72, "stable_charges": [4, 3, 2, 1, 0, -1, -2], "transition_levels": [{"charges": "+4/+3", "above_valence_band_eV": 2.08, "below_conduction_band_eV": 3.63}, {"charges": "+3/+2", "above_valence_band_eV": 3.16, "below_conduction_band_eV": 2.56}, {"charges": "+2/+1", "above_valence_band_eV": 4.06, "below_conduction_band_eV": 1.66}, {"charges": "+1/0", "above_valence_band_eV": 4.89, "below_conduction_band_eV": 0.82}, {"charges": "0/-1", "above_valence_band_eV": 5.07, "below_conduction_band_eV": 0.65}, {"charges": "-1/-2", "above_valence_band_eV": 5.44, "below_conduction_band_eV": 0.27}], "capture_of_a_carrier": {"charge_before": 2, "captures": "hole", "zero_phonon_line_eV": 3.16, "relaxation_energy_eV": 0.97, "mean_phonon_energy_meV": 63, "huang_rhys_factor": 15.3, "classical_barrier_to_nonradiative_capture_eV": 1.24, "emission_peak_if_radiative_eV": 2.19, "emission_width_at_300_K_eV": 0.64}}, "structure": {"cell": {"a": 5.115, "b": 5.181, "c": 5.296, "beta": 99.48}, "sites": [["Hf", "4e", 0.2238, 0.0419, 0.2918], ["O", "4e", 0.0519, 0.7424, 0.5216], ["O", "4e", 0.4302, 0.1667, 0.6556]], "relaxed_in": "r²SCAN", "starting_structure": "a measured one from the Crystallography Open Database"}, "ground_state": {"method": "r²SCAN", "program": "our DFT code", "energy_above_hull_meV_per_atom": 0, "magnetic_order": "none"}, "notes_on_the_results": {"notes": ["VASP then relaxed the perfect cell and seven of the defect's structures in HSE06, on the same lattice. The perfect cell's atoms moved by up to 0.01 Å, which gained 0.02 eV, and the defect's structures were given the same moves beforehand. The valence-band top is the perfect cell's highest level, moved by r²SCAN's step from its k-point to the true top. The gap of 5.72 eV is HSE06's by our DFT code on r²SCAN's structure, plus the 0.03 eV by which relaxing widened it at the cell's k-point. These values leave out spin–orbit coupling, which hardly changes the ground state's gap.", "With r²SCAN, VASP also relaxed the states that are stable or nearly so in a larger supercell, of 144 atoms whose images lie 12.4 Å apart, and corrected them likewise. That changed their energies by −0.07 eV at +4, −0.02 eV at +3, +0.01 eV at +2, −0.02 eV at +1, −0.06 eV at 0, −0.02 eV at −1 and +0.03 eV at −2. HSE06 wasn't run in that cell, and its energies at those charges are given the same changes.", "As the Fermi level rises through the gap, the defect's charge goes from +4 to +3, then +2, then +1, then 0, then −1, then −2. (+4/+3) lies 2.08 eV above the valence-band top and 3.63 eV below the conduction-band bottom. (+3/+2) lies 3.16 eV above the valence-band top and 2.56 eV below the conduction-band bottom. (+2/+1) lies 4.06 eV above the valence-band top and 1.66 eV below the conduction-band bottom. (+1/0) lies 4.89 eV above the valence-band top and 0.82 eV below the conduction-band bottom. (0/−1) lies 5.07 eV above the valence-band top and 0.65 eV below the conduction-band bottom. (−1/−2) lies 5.44 eV above the valence-band top and 0.27 eV below the conduction-band bottom.", "Counting from the valence-band top, the study from r²SCAN's energies, in HSE06's gap of 5.69 eV on r²SCAN's structure, has (+4/+3) at 2.27 eV; (+3/+2) at 3.11 eV; (+2/+1) at 3.96 eV; (+1/0) at 4.69 eV; (0/−1) at 4.95 eV; (−1/−2) at 5.32 eV.", "At a charge of +4, it has 5 O at 1.82 to 1.97 Å. At a charge of +3, with one unpaired electron and 80% of the atoms' spin on one Ti, it has 5 O at 1.90 to 2.18 Å. At a charge of +2, it has 4 O at 1.93 to 2.02 Å. At a charge of +1, with one unpaired electron and 80% of the atoms' spin on one Ti, it has 5 O at 2.03 to 2.44 Å. At a charge of 0, it has 5 O at 2.04 to 2.35 Å and 1 Hf at 2.48 Å.", "The defect's own relaxation in HSE06 gained 0.02 eV at +4, 0.01 eV at +3, 0.01 eV at +2, 0.01 eV at +1, 0.01 eV at 0, 0.02 eV at −1 and 0.02 eV at −2.", "At a charge of +2 the defect can capture a hole from the valence-band top, which frees 3.16 eV. The atoms then move, by 2.4 amu^½ Å in mass-weighted distance, and give 0.97 eV to phonons, so the emission peaks at 2.19 eV. Of that relaxation, 0.38 eV is the correction for the cell's size, mostly for the ions' polarisation beyond it. The motion and its forces are only those within the cell. By the forces that set off that motion, the phonons' mean energy is 63 meV, and so the Huang–Rhys factor is 15. That makes the band 0.58 eV wide at half its height in the cold, and 0.64 eV at 300 K. The two states' parabolas cross 1.2 eV up, which is the classical barrier to capture without light. Any error in HSE06's gap passes into these energies. Stiff modes rule the phonons' mean energy, so the Huang–Rhys factor is a lower bound. This isn't the light of a transition within Ti's own d or f shells, which wasn't calculated. In our one test, HSE06 put the emission of C in GaN 0.6 eV too low.", "Where Ti has a partly filled d or f shell, its levels are less sure, since its starting structures and spins come from semilocal functionals, and a hybrid too can misplace such a shell. That near the conduction-band bottom, and at so high a charge, (−1/−2) may not lie in the gap at all, given the error of the correction for the cell's size.", "In r²SCAN another spin lay about as low at a charge of +2 and 0. The hybrid may not have been run with that spin, so such a charge may be more stable than it seems here.", "The charge 0 is stable by only 0.09 eV, which is within this method's error, so it may not be stable at all. HSE06 often makes so wide a gap too narrow, by a few tenths of an eV or, in the widest, by over 2 eV, so levels may lie further from one edge or both than is given, and one just inside the true gap may be missed.", "The functionals r²SCAN and HSE06 agree that this defect can turn positive (a donor level) or negative (an acceptor level), and that it is stable at a charge of +4, +3, +2, +1, 0, −1 and −2. A level counts here however deep it is, and needn't dope the crystal. The defect has no settled list of charges in DD-RSH-CAM. Of the levels that can be compared, (+4/+3) differs most: r²SCAN, HSE06 and DD-RSH-CAM put it 40%, 36% and 40% of the way up their gaps, and differ by 4% of the gap. Levels that aren't settled in DD-RSH-CAM are left out of this comparison, and the functionals may differ more on those. These results aren't independent: each hybrid starts from r²SCAN's structures and spins and tries no other charge, and r²SCAN takes HSE06's band edges.", "Across a series of dopants between the atoms in this crystal, r²SCAN, HSE06 and DD-RSH-CAM agree on the trend of the levels that all three give as values. Among 7 dopants, 33 pairs of those levels have the same charges and lie at least 5% of the gap apart in some functional, and all three put 33 of these pairs in the same order. That leaves out any level that one of them doesn't settle, on which they may agree less. On whether a dopant can turn positive, negative, both or neither anywhere in the gap, they agree for 6 of the 6 whose stable charges all three give."]}, "run_times": {"this_property": ["Our DFT code, r²SCAN single point (12 atoms, 72 k-points): 15 s on 4 vCPUs (Intel Xeon).", "Our DFT code, HSE06 single point with band energies (12 atoms, 40 k-points, bands at 5 k-points): 63 s on 16 vCPUs (Intel Xeon).", "Our DFT code, r²SCAN single point with band energies (12 atoms, 126 k-points, bands at 4 k-points): 15 s on 4 vCPUs (Intel Xeon).", "Our DFT code, r²SCAN DFPT Γ-point phonons, permittivity and Born charges with their ground state (12 atoms, 72 k-points, further k-points of its own for the field's response): 29 s on 16 vCPUs (Intel Xeon).", "pydefect, finite-size charge corrections, 51 runs: 2 to 3 s each on 4 vCPUs, summing to 1.9 min.", "Its runs, timed or not, include those on the perfect crystal, and the semilocal search for the defect's structures."]}}